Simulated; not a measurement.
{"formula": "RbSrMoF6", "space_group": "Imma", "property": "band gap", "method": {"name": "HSE06, without phonons or spin–orbit coupling", "program": "dft", "known_error": "In our one test on a magnet of a 4d or 5d metal HSE06's gap was about 2 eV wider than the measured one, and in 44 magnetic insulators of 3d metals it missed by 0.7 eV on average."}, "notes": ["The least direct gap is taken within one spin.", "Excitations within a partly filled d shell can absorb light far below this gap.", "An atomic sphere holds only a third to three quarters of a 4d or 5d ion's spin.", "Coordinates of k are in the reciprocal axes of the conventional cell.", "The remaining notes are on the crystal's structure and ground state.", "The gap in r²SCAN+U may be too narrow, but a U on Mo or W can also open a gap in a crystal that is really a metal.", "r²SCAN+U can choose the wrong magnetic order, or give one to a crystal that really has none."], "caution": "The crystal's structure or ground state is in some doubt; see the notes after the results.", "structure": {"cell": {"a": 7.578, "b": 7.967, "c": 10.671}, "sites": [["Rb", "4e", 0, 0.25, 0.5982], ["Sr", "4a", 0, 0, 0], ["Mo", "4c", 0.25, 0.25, 0.25], ["F", "4e", 0, 0.25, 0.1675], ["F", "4e", 0, 0.25, 0.8803], ["F", "16j", 0.2159, 0.0692, 0.3833]], "relaxed_in": "r²SCAN+U (U = 2.7 eV on Mo)", "starting_structure": "a calculated one from the Alexandria database"}, "values": {"band_gap_eV": 3.59, "gap_type": "between opposite spins", "valence_top_at": "zone-boundary point k = (0, 0, 1)", "conduction_bottom_at": "Γ", "least_direct_gap_eV": 3.84, "least_direct_gap_at": "Γ", "sizes_of_the_largest_moments_within_atomic_spheres_μB": {"Mo": 1.71}}, "ground_state": {"method": "r²SCAN+U", "program": "dft", "energy_above_hull_meV_per_atom": 45, "band_gap_eV": 3.77, "magnetic_order": "ferromagnetic", "kind_of_order_is_decided_in_this_method": false}, "notes_on_the_results": {"notes": ["The valence top is in the majority spin, and the conduction bottom in the other.", "The remaining notes are on the crystal's structure and ground state.", "The magnetic order is undecided, since the lowest states are too close to rank with confidence.", "The gap depends on the order: in r²SCAN+U and on the same k-points, another state, with opposed spins and no net moment, has a gap that is 0.08 eV wider."]}, "run_times": {"this_property": ["HSE06 single point with band energies (18 atoms, 16 k-points, bands at 5 k-points, spin-polarised): 35 s on 16 vCPUs (Intel Xeon).", "PBEsol+U single point (18 atoms, 2×2×2 k-mesh, spin-polarised): 10 s on 4 vCPUs (Intel Xeon).", "HSE06 single point (18 atoms, 16 k-points, spin-polarised): 20 s on 16 vCPUs (Intel Xeon).", "Together these used 15 vCPU-minutes."]}}